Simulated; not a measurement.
{"formula": "Na2CdThS4", "space_group": "P2/m", "property": "electric field gradients and quadrupole couplings", "method": {"name": "r²SCAN", "program": "dft", "known_error": "In our tests on 74 crystals, 83 quadrupole couplings of various elements lay typically 10% from the measured ones, and within 25% four times in five, though small ones can be far off."}, "notes": ["The gradients are for atoms at rest. Vzz is the tensor's principal value of largest size. A coupling is the size of eQVzz/h, for the isotope's tabulated quadrupole moment Q (Stone, IAEA, INDC(NDS)-0833, 2021). A site's number counts its element's sites in the structure's order.", "Spin–orbit coupling is left out, which can move the gradients at and beside Th. In our tests it moved some heavy elements' by next to nothing, and Bi's in Bi₂Se₃ by over half.", "We haven't compared a gradient at Th with measurement, so the known error doesn't cover it.", "The remaining notes are on the crystal's structure and ground state.", "The gap in r²SCAN is typically 20 to 30% too narrow, by our tests."], "structure": {"cell": {"a": 6.818, "b": 4.068, "c": 7.103, "beta": 109.7}, "sites": [["Na", "1a", 0, 0, 0], ["Na", "1e", 0.5, 0.5, 0], ["Cd", "1f", 0, 0.5, 0.5], ["Th", "1g", 0.5, 0, 0.5], ["S", "2m", 0.2372, 0, 0.7246], ["S", "2n", 0.2606, 0.5, 0.2603]], "relaxed_in": "r²SCAN", "starting_structure": "a calculated one from the Alexandria database"}, "values": {"sites": {"Na1": {"Vzz_1e21_V_per_m2": -0.24, "asymmetry": 0.12, "Vzz_axis": "at 73° to its shortest bond (to S)", "isotope": "23Na", "quadrupole_coupling_size_MHz": 0.607, "highest_NQR_line_MHz": 0.304}, "Na2": {"Vzz_1e21_V_per_m2": -0.31, "asymmetry": 0.13, "Vzz_axis": "at 18° to its shortest bond (to S)", "isotope": "23Na", "quadrupole_coupling_size_MHz": 0.785, "highest_NQR_line_MHz": 0.394}, "Cd": {"Vzz_1e21_V_per_m2": 5.16, "asymmetry": 0.47}, "Th": {"Vzz_1e21_V_per_m2": 11.2, "asymmetry": 0.47, "isotope": "229Th", "quadrupole_coupling_size_MHz": 843, "highest_NQR_line_MHz": 243}, "S1": {"Vzz_1e21_V_per_m2": -4.89, "asymmetry": 0.59, "isotope": "33S", "quadrupole_coupling_size_MHz": 8.21, "highest_NQR_line_MHz": 4.34}, "S2": {"Vzz_1e21_V_per_m2": 2.19, "asymmetry": 0.23, "isotope": "33S", "quadrupole_coupling_size_MHz": 3.68, "highest_NQR_line_MHz": 1.85}}}, "ground_state": {"method": "r²SCAN", "program": "dft", "energy_above_hull_meV_per_atom": 41, "magnetic_order": "none"}, "run_times": {"this_property": ["r²SCAN single point with electric field gradients (8 atoms, 224 k-points): 14 s on 4 vCPUs (Intel Xeon)."]}}